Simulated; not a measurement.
{"formula": "ScCu2", "space_group": "I4/mmm", "property": "relaxed structure and formation energy", "method": {"name": "r²SCAN", "program": "our DFT code", "known_error": "On alloys and other crystals with few anions or none in our tests, it missed measured formation enthalpies by 0.05 eV per atom and volumes by 1.5% on average."}, "notes": ["A learned potential took the relaxation's first steps, and DFT finished it. No distortion of lower symmetry was looked for, except any that an order of spins or orbitals brings, so the crystal may be unstable against one.", "The hull is built from a list of measured and predicted phases of these elements, in the same method. Most of those were relaxed by a learned potential and then loosely by DFT, which in a few left the potential's cell as it was.", "In our tests the cohesive energies of 22 transition metals missed by 0.4 eV per atom on average, and a compound carries its elements' errors in proportion.", "The states at the Fermi level are averaged over about 0.1 eV.", "The formation energy is relative to hcp Sc (ferromagnetic in r²SCAN, unlike the real metal; the moments lower it by about 40 meV per atom) and fcc Cu."], "values": {"formation_energy_eV_per_atom": -0.245, "energy_above_hull_meV_per_atom": 0, "cohesive_energy_eV_per_atom": 4.18, "band_gap_eV": 0.0, "states_at_fermi_level_per_eV_per_atom": 0.36, "unenhanced_sommerfeld_coefficient_mJ_per_K2_per_mol_of_atoms": 0.86, "density_g_per_cm3": 6.42, "volume_Å3_per_atom": 14.83, "magnetic_order": "none", "dimensions_of_bonding": 3, "is_polar": false, "nearest_neighbours_Å": {"Cu–Cu": 2.63, "Sc–Cu": 2.71}, "neighbours": {"Sc": "10 Cu (2 at 2.71 and 8 at 2.73 Å) and 4 Sc at 3.27 Å", "Cu": "5 Cu (4 at 2.63 and 1 at 2.91 Å) and 5 Sc (1 at 2.71 and 4 at 2.73 Å)"}, "lowest_mixture_of_other_formulas": [{"formula": "Sc2Cu7", "space_group": "C2/m", "share_of_atoms": 0.6, "formation_energy_eV_per_atom": -0.219, "structure_is_from": "our own calculations"}, {"formula": "ScCu", "space_group": "Pm-3m", "share_of_atoms": 0.4, "formation_energy_eV_per_atom": -0.27, "structure_is_from": "the Materials Project"}], "energy_above_that_mixture_meV_per_atom": -6}, "structure": {"cell": {"a": 3.269, "c": 8.327}, "sites": [["Sc", "2a", 0, 0, 0], ["Cu", "4e", 0, 0, 0.3253]], "relaxed_in": "r²SCAN", "before_relaxation": {"source": "a calculated one from the Materials Project", "space_group": "I4/mmm", "cell": {"a": 3.276, "c": 8.326}, "sites": [["Sc", "2a", 0, 0, 0], ["Cu", "4e", 0, 0, 0.3262]]}}, "notes_on_the_results": {"notes": ["Only estimates put some other structures of this formula higher, so one may still be lower. They rest partly on a stored DFT result in VASP's r²SCAN, shifted by a fit to the scale of our DFT code's r²SCAN, and partly on a structure that a learned potential relaxed, and DFT didn't. The nearest are in space groups Cmcm and Imma, and are estimated to lie about 5 and 15 meV per atom higher.", "The relaxed crystal is itself among the listed phases, one from the Materials Project, and the Materials Project or the COD lists a sample in its space group.", "No lower state came from starting with parallel spins."]}, "run_times": {"relaxation_and_ground_state": ["Our DFT code, r²SCAN single point, 4 runs (3 atoms): from 3 s (864 k-points, light settings) to 9 s (864 k-points, spin-polarised, light settings) on 4 vCPUs, summing to 22 s.", "Our DFT code, r²SCAN relaxation (3 atoms, 864 k-points, 5 steps): 10 s on 4 vCPUs (AMD EPYC).", "Our DFT code, r²SCAN relaxation (3 atoms, 4,800 k-points, 5 steps): 11 s on 16 vCPUs (AMD EPYC).", "Our DFT code, r²SCAN single point with band energies (3 atoms, 972 k-points, bands at 387 k-points): 13 s on 4 vCPUs (Intel Xeon Platinum 8259CL).", "Together these used 5.9 vCPU-minutes."]}}